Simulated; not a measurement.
{"formula": "TiAgB", "space_group": "R3m", "property": "relaxed structure and formation energy", "method": {"name": "r²SCAN", "program": "dft", "known_error": "On alloys and other crystals with few anions or none in our tests, it missed measured formation enthalpies by 0.05 eV per atom and volumes by 1.5% on average. Its competing phases and elements may have used any of our builds. Put on one zero, their energies agreed within 0.13 meV per atom in nine of ten, but about one magnetic run in fifty ended in another state."}, "notes": ["A learned potential took the relaxation's first steps, and DFT finished it. No distortion of lower symmetry was looked for, except any that an order of spins or orbitals brings, so the crystal may be unstable against one.", "The hull is built from a list of measured and predicted phases of these elements, in the same method. Most of those were relaxed by a learned potential and then loosely by DFT, which in a few left the potential's cell as it was.", "In our tests the cohesive energies of 22 transition metals missed by 0.4 eV per atom on average, and a compound carries its elements' errors in proportion.", "The states at the Fermi level are averaged over about 0.1 eV.", "A label such as Ti1 counts that element's sites, in the structure's order.", "The formation energy is relative to ω-Ti (lower in r²SCAN than its usual form), fcc Ag and α-rhombohedral B.", "Our list of phases has no other structure of this formula, so none was compared."], "values": {"formation_energy_eV_per_atom": -0.514, "energy_above_hull_meV_per_atom": 81, "cohesive_energy_eV_per_atom": 5.1, "band_gap_eV": 0.0, "states_at_fermi_level_per_eV_per_atom": 0.45, "unenhanced_sommerfeld_coefficient_mJ_per_K2_per_mol_of_atoms": 1.05, "density_g_per_cm3": 7.02, "volume_Å3_per_atom": 13.14, "magnetic_order": "none", "dimensions_of_bonding": 3, "is_polar": true, "nearest_neighbours_Å": {"B–B": 1.74, "Ti–B": 2.33, "Ti–Ag": 2.88}, "neighbours": {"Ti1": "6 B at 2.33 Å, 3 Ag at 2.88 Å and 7 Ti (6 at 3.01 and 1 at 3.11 Å)", "Ti2": "6 B at 2.33 Å, 3 Ag at 2.88 Å and 7 Ti (6 at 3.01 and 1 at 3.11 Å)", "Ag1": "3 Ti at 2.88 Å and 9 Ag (3 at 2.92 and 6 at 3.01 Å) [cuboctahedron]", "Ag2": "3 Ti at 2.88 Å and 9 Ag (3 at 2.92 and 6 at 3.01 Å) [anticuboctahedron]", "B1": "3 B at 1.74 Å and 6 Ti at 2.33 Å", "B2": "3 B at 1.74 Å and 6 Ti at 2.33 Å"}, "lowest_mixture_of_other_formulas": [{"formula": "TiB", "space_group": "Pnma", "share_of_atoms": 0.667, "formation_energy_eV_per_atom": -0.893, "structure_is_from": "the Materials Project"}, {"formula": "Ag", "share_of_atoms": 0.333}], "energy_above_that_mixture_meV_per_atom": 81}, "structure": {"cell": {"a": 3.009, "c": 30.168}, "sites": [["Ti", "3a", 0, 0, 0], ["Ti", "3a", 0, 0, 0.103], ["Ag", "3a", 0, 0, 0.2573], ["Ag", "3a", 0, 0, 0.5126], ["B", "3a", 0, 0, 0.3848], ["B", "3a", 0, 0, 0.7182]], "relaxed_in": "r²SCAN", "before_relaxation": {"source": "a calculated one from the Alexandria database", "space_group": "R3m", "cell": {"a": 3.021, "c": 30.518}, "sites": [["Ti", "3a", 0, 0, 0], ["Ti", "3a", 0, 0, 0.102], ["Ag", "3a", 0, 0, 0.2573], ["Ag", "3a", 0, 0, 0.5115], ["B", "3a", 0, 0, 0.3844], ["B", "3a", 0, 0, 0.7177]]}}, "notes_on_the_results": {"notes": ["No lower state came from starting with parallel or opposed spins."]}, "run_times": {"relaxation_and_ground_state": ["The learned potential PET-MAD, first guess at the structure, which DFT may not use (6 atoms): 11 s on 4 vCPUs (AMD EPYC).", "r²SCAN single point, 10 runs: from 8 s (6 atoms, 432 k-points, light settings) to 49 s (12 atoms, 256 k-points, spin-polarised, light settings) on 4 vCPUs (Intel Xeon), summing to 3.5 min.", "r²SCAN single point, 2 runs (12 atoms, 216 k-points, spin-polarised, light settings): 11 to 15 s each on 16 vCPUs (AMD EPYC).", "r²SCAN relaxation (6 atoms, 432 k-points, 5 steps): 21 s on 4 vCPUs (Intel Xeon).", "r²SCAN single point with band energies (6 atoms, 675 k-points, bands at 315 k-points): 43 s on 4 vCPUs (Intel Xeon).", "Together these used 26 vCPU-minutes."]}}